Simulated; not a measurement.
{"fragment": "HCl", "formula": "HCl", "face": "hexagonal MoSi₂(10-11)", "about": "Part of a network of reactions for the thermal atomic layer deposition of MoSi2 on itself. The slab was cut from the crystal at rev-vdW-DF2's lattice (a = 4.612, c = 6.600 Å), and is 6.8 Å thick, with its lowest 45% of atoms held and Si outermost. In rev-vdW-DF2 it had the lowest surface energy, by only 0.7%, of 24 endings of 6 low-index faces that aren't polar, each in its smallest cell, at chemical potentials midway between those of the film's equilibria with its two neighbouring solids. In rev-vdW-DF2's tests of this slab with Cl, CO and an adatom, a finer k-mesh than the energies' moved an energy of adsorption by up to 0.02 eV (1.5%), a wider cell (where the site was the same) by 0.02 eV (1.3%), and more held layers by 0.03 eV (2.0%), where the percentages are of those energies' mean size. The solid MoSi2 of a cycle's reactions is the usual form, against which this one's static energy is +0.028 eV an atom in rev-vdW-DF2. The film is taken to be this form of the crystal, though it may grow in another, or be amorphous.", "method": "Plane-wave PAW DFT. rev-vdW-DF2 made the structures and vibrations, from starts that learned potentials proposed, and r²SCAN+rVV10, optB88-vdW and RPBE are single points on those structures. optB88-vdW is close kin to rev-vdW-DF2, so their agreement shows little, and RPBE has no dispersion, so it binds large fragments too weakly. A star marks what is adsorbed. Each fragment is alone in its cell on a clean face, where a film that grows is crowded and rough. Energies are electronic, with no zero-point energy unless they say so. The slab is Mo18Si42, with its lowest 27 atoms held, in a cell of 1.07 nm² by 22.5 Å, with a dipole correction. Its k-mesh is 2×2 shifted for structures and 3×3 for energies, which are extrapolated from a Gaussian smearing of 0.2 eV. Each energy had a search for lower electronic states. rev-vdW-DF2's also tested for a magnet, and the other methods have spin only where it found one. Free molecules and solids were relaxed in rev-vdW-DF2 too, in cells and meshes of their own, and each method has one cutoff for them and the slab. Atoms count as bonded within 1.22 times the sum of their covalent radii plus 0.1 Å, and hollows of different stacking aren't told apart. Wavenumbers are with the slab held still, so by the reduced mass the stretch of a bond to one of its atoms is too low, by up to about half where that atom is much the lighter.", "search": "The learned potential PET-MAD relaxed 32 starts, which were made by docking it at random sites. It then tried 16 changes to the lowest. Another learned potential relaxed 48 more starts. DFT relaxed 5 of the proposed structures.", "known_errors": ["Against 9 binding energies of H, O and small molecules on Ru, Rh and Ir, derived from measurements, the mean absolute error was 0.33 eV (29% of the mean size) in rev-vdW-DF2, 0.49 (43%) in r²SCAN+rVV10, 0.33 (29%) in optB88-vdW and 0.29 (25%) in RPBE. In rev-vdW-DF2, all of them were too strong. RPBE's error is mostly that of NH₃ and two alkanes, which it binds too weakly or not at all. In rev-vdW-DF2, 7 differences between them of over 0.2 eV (0.61 on average) were 25% off, and 100% had the right sign. So rev-vdW-DF2 missed our pass mark (0.2 eV and 25%, with differences under 50% off and 85% right in sign). Trends between faces are barely tested. No measured case had a halogen, a precursor or a large ligand, or was on Mo or a compound.", "A random 75 early fragments were searched again, about three times as hard and from another seed. In rev-vdW-DF2 that found a state over 0.1 eV lower (3% of a mean formation energy) in 6 of them, by at most 0.8 eV. The larger ones among them had had about 50 to 65 starts on PET-MAD, where later ones have 112."], "first_starts_that_became_something_else_on_PET-MAD": {"Cl* + H*": 3}, "adsorption_energy_eV": {"reaction": "HCl(g) → HCl*", "rev-vdW-DF2": -0.26, "r²SCAN+rVV10": -0.26, "optB88-vdW": -0.29, "RPBE": 0.02, "range": "0.31 eV, 149% of their mean size (0.03 eV without RPBE)", "signs": "too near zero to tell"}, "desorption": {"about": "Whole, by detailed balance with an ideal gas, assuming that every collision sticks with no barrier, on 15 sites a nm². It may react sooner. The adsorbate's atoms vibrate harmonically on a rigid slab, with imaginary modes and those under 50 cm⁻¹ raised to that, which understates the entropy of what is loosely bound.", "°C": [200, 300, 400], "rev-vdW-DF2_zero_point_change_on_adsorbing_eV": 0.02, "free_energy_of_adsorption_at_10_Pa_eV": {"rev-vdW-DF2": [0.7, 0.89, 1.08], "r²SCAN+rVV10": [0.69, 0.88, 1.07], "optB88-vdW": [0.66, 0.85, 1.04]}, "log10_rate_constant_per_s": {"rev-vdW-DF2": [11.6, 11.9, 12.1], "r²SCAN+rVV10": [11.5, 11.8, 12.1], "optB88-vdW": [11.2, 11.6, 11.9], "range": [0.4, 0.3, 0.2]}, "unbound_at_this_structure_or_too_weakly_bound_for_a_rate_in": ["RPBE"]}, "in_rev-vdW-DF2": {"bonded": "no bond to the slab", "bonds_to_the_slab_Å": "none, and the nearest contact is 2.69 Å", "own_bonds_Å": {"Cl1–H2": 1.31}, "bader_charge_e": -0.07, "bader_charges_e": {"Cl1": -0.33, "H2": 0.26}, "work_function_eV": {"clean": 5.07, "with_it": 5.35}, "largest_move_of_a_slab_atom_Å": 0.02, "wavenumbers_cm-1": "14 36 60 219 288 2561", "structure_Å": "Cl1 0.00 0.00 2.64; H2 -0.58 0.57 1.62"}, "doubts": ["Some of these results are doubtful; see the notes after them."], "notes_on_the_results": {"doubts": ["In DFT 1 of its 5 starts didn't stay whole, and the lowest of those became Cl* + H*, so this minimum may be a high and short-lived one, whose energy is no guide to how strongly the face binds it."]}, "run_times": ["a search for a fragment's poses with the learned potential PET-MAD (62 atoms): 155 s on 16 vCPUs (AMD EPYC).", "relaxations with a learned potential, and not DFT (62 atoms): 7 s on one shared H100.", "rev-vdW-DF2 relaxation of a slab, 6 runs (60 to 62 atoms): 35 to 115 s each on 16 vCPUs (AMD EPYC, Intel Xeon).", "rev-vdW-DF2 single point on a slab, with a search for lower electronic states, 3 runs (60 to 62 atoms): 17 to 467 s each on 16 vCPUs (AMD EPYC, Intel Xeon).", "r²SCAN+rVV10 single point on a slab, with a search for lower electronic states, 2 runs (60 to 62 atoms): 61 to 71 s each on 16 vCPUs (AMD EPYC).", "optB88-vdW single point on a slab, with a search for lower electronic states, 2 runs (60 to 62 atoms): 21 to 101 s each on 16 vCPUs (AMD EPYC, Intel Xeon).", "RPBE single point on a slab, with a search for lower electronic states, 2 runs (60 to 62 atoms): 21 to 34 s each on 16 vCPUs (Intel Xeon).", "rev-vdW-DF2 force constants of an adsorbate by finite differences in the DFT code (62 atoms): 84 s on 16 vCPUs (AMD EPYC)."]}